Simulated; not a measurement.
{"formula": "BaAg2GaSn", "space_group": "P4/nmm", "property": "optical response and colour of a metal", "method": {"name": "r²SCAN", "program": "dft", "known_error": "In our tests on 21 metals, its reflectance near 633 nm missed the measured one by 4 percentage points in the median, but by 19 to 28 in copper, TiN and AuAl₂, and in an earlier test by 38 in VN."}, "notes": ["The spectrum is that of independent particles, without local fields or spin–orbit coupling. The free electrons' damping isn't calculated, but taken as 0.1 eV. The transitions between bands are smeared by 0.1 eV, and their lifetimes, which would smooth peaks and dips, are left out.", "A reflectance is a flat surface's at normal incidence, and the colour is that of its mirror reflection in daylight. They and ε are means over polarisations. The film is free-standing and has that mean ε, and the sunlight is AM1.5G. The sphere is far smaller than the wavelength, and a value for a range is a mean over photon energy.", "r²SCAN puts the filled d bands of Ag too high, so any transitions from them begin too low, in a true metal by some tenths of an eV.", "The lowest plasmon is taken as the first energy at which ε₁ rises through zero with an ε₂ under 2, or under 5 if that zero is sharp. The strongest peak of energy loss can lie far higher. Over 8 eV ε₁ often grazes zero, so the plasmon can be many eV wide, and another zero could have counted. Its energy hasn't been tested against measurement."], "structure": {"origin_choice": 2, "cell": {"a": 4.78, "c": 10.973}, "sites": [["Ba", "2c", 0.25, 0.25, 0.2412], ["Ag", "2a", 0.75, 0.25, 0], ["Ag", "2c", 0.25, 0.25, 0.651], ["Ga", "2c", 0.25, 0.25, 0.8937], ["Sn", "2b", 0.75, 0.25, 0.5]], "relaxed_in": "r²SCAN", "starting_structure": "a calculated one from the Open Quantum Materials Database"}, "values": {"unscreened_plasma_energy_of_free_electrons_eV": 4.43, "least_unscreened_plasma_energy_over_polarisations_eV": 1.62, "polarisation_of_plasmon_and_onset": "across c", "lowest_plasmon_eV": 10.4, "interband_onset_eV": null, "reflectance_percent": {"450 nm": 53, "550 nm": 58, "633 nm": 66, "650 nm": 66}, "permittivity_at_633_nm": {"ε1": -10, "ε2": 16}, "interband_ε2": {"0.5 eV": 37, "0.75 eV": 46, "1 eV": 43, "1.25 eV": 27, "1.5 eV": 21, "2 eV": 14, "3 eV": 7.4, "5 eV": 5.2}, "plasmonic_quality_−ε1/ε2_at_633_nm": 0.66, "colour_CIELAB": {"L*": 82, "a*": 2, "b*": 6, "C*": 7}, "sunlight_absorbed_by_an_opaque_piece_percent": 36, "daylight_through_a_10_nm_film_percent": 32, "width_of_hyperbolic_range_eV": 0.18, "absorption_of_a_small_sphere_in_water_um2_per_um3": {"400 to 700 nm": 24, "700 to 1350 nm": 5.0}, "mean_interband_ε2_from_800_to_2500_nm": 35}, "ground_state": {"method": "r²SCAN", "program": "dft", "energy_above_hull_meV_per_atom": 65, "magnetic_order": "none"}, "notes_on_the_results": {"notes": ["The free electrons' plasma energy is 4.43 eV (5.3 across c and 1.6 along c). The plasmon is given for light polarised across c, where the crystal conducts best. With the transitions between bands, the lowest plasmon lies at 10.40 eV, where that polarisation's ε₁ rises through zero and ε₂, with the free electrons' part, is 1.0.", "Up to 8 eV, the mean ε₂ of the transitions between bands has a local peak of 45 at 0.8 eV. For light polarised across c, the ε₂ of the transitions between bands is already over 1 at 0.3 eV, the lowest energy that is looked at, so no onset is given. A clear window, in which it stays under 1 just above the plasmon, is looked for only where the plasmon lies under 5 eV.", "At 633 nm, depending on the polarisation, it reflects 67% across c and 63% along c, a contrast of 3 points by the unrounded values.", "The absorption of a small sphere of it in water has no strong, clear peak between 0.5 and 5 eV, but rises to 85 μm² per μm³ by 5 eV. The sphere's plasmon needs ε₁ near −3.5 and a small ε₂.", "From 0.38 eV to 0.56 eV the crystal is hyperbolic: ε₁ is negative for one polarisation and positive for another, and in both larger in size than ε₂. The loss matters least at 0.48 eV, where ε is −94 + 61i across c and 46 + 39i along c. Its lower end is set by the positive ε₁, and just beyond it ε is 36 + 37i along c. Its upper end is set by the positive ε₁, and just beyond it ε is 48 + 49i along c."]}, "run_times": {"this_property": ["r²SCAN single point with independent-particle optics (10 atoms, 256 k-points, 128-point k-mesh for the optics, 158 bands, k·p interpolation between the k-points): 2.5 min on 4 vCPUs (Intel Xeon)."]}}